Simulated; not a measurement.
{"formula": "Sr4GeN4", "space_group": "P2_1/c", "property": "relaxed structure and formation energy", "method": {"name": "r²SCAN", "program": "dft", "known_error": "On compounds other than oxides and halides in our tests, it missed measured formation enthalpies by 0.06 eV per atom and volumes by 1.6% on average. Its competing phases and elements may have used any of our builds. Put on one zero, their energies agreed within 0.13 meV per atom in nine of ten, but about one magnetic run in fifty ended in another state."}, "notes": ["A learned potential took the relaxation's first steps, and DFT finished it. No distortion of lower symmetry was looked for, except any that an order of spins or orbitals brings, so the crystal may be unstable against one.", "The hull is built from a list of measured and predicted phases of these elements, in the same method. Most of those were relaxed by a learned potential and then loosely by DFT, which in a few left the potential's cell as it was.", "A label such as Sr1 counts that element's sites, in the structure's order.", "The formation energy is relative to fcc Sr (ferromagnetic in r²SCAN, unlike the real metal; the moments lower that metal by about 8 meV per Sr atom), diamond Ge and N₂ molecules.", "The gap in r²SCAN is typically 20 to 30% too narrow, by our tests."], "structure": {"cell": {"a": 9.773, "b": 6.408, "c": 11.683, "beta": 115.85}, "sites": [["Sr", "4e", 0.044, 0.081, 0.3753], ["Sr", "4e", 0.1548, 0.0792, 0.151], ["Sr", "4e", 0.3547, 0.6489, 0.2291], ["Sr", "4e", 0.4198, 0.2445, 0.4568], ["Ge", "4e", 0.2314, 0.6468, 0.4483], ["N", "4e", 0.0934, 0.7469, 0.511], ["N", "4e", 0.1644, 0.0708, 0.824], ["N", "4e", 0.2987, 0.6211, 0.884], ["N", "4e", 0.3979, 0.5299, 0.6047]], "relaxed_in": "r²SCAN", "before_relaxation": {"source": "a calculated one from the Open Quantum Materials Database", "space_group": "P2_1/c", "cell": {"a": 9.782, "b": 6.394, "c": 11.689, "beta": 115.88}, "sites": [["Sr", "4e", 0.0431, 0.082, 0.3746], ["Sr", "4e", 0.1579, 0.0822, 0.1506], ["Sr", "4e", 0.3553, 0.6473, 0.2277], ["Sr", "4e", 0.4203, 0.2437, 0.4571], ["Ge", "4e", 0.2307, 0.6464, 0.4465], ["N", "4e", 0.093, 0.7476, 0.5109], ["N", "4e", 0.1653, 0.0741, 0.8219], ["N", "4e", 0.2986, 0.6198, 0.8816], ["N", "4e", 0.3987, 0.5282, 0.6052]]}}, "values": {"formation_energy_eV_per_atom": -0.789, "energy_above_hull_meV_per_atom": 0, "cohesive_energy_eV_per_atom": 4.15, "band_gap_eV": 1.22, "gap_is_direct": false, "least_direct_gap_eV": 1.26, "density_g_per_cm3": 4.83, "volume_Å3_per_atom": 18.29, "magnetic_order": "none", "dimensions_of_bonding": 3, "is_polar": false, "nearest_neighbours_Å": {"Ge–N": 1.9, "Sr–N": 2.52}, "neighbours": {"Sr1 and Sr4": "5 N at 2.52 to 2.77 Å", "Sr2": "6 N (5 at 2.56 to 2.99 and 1 at 3.40 Å), 1 Ge at 3.13 Å and 2 Sr at 3.24 and 3.27 Å [1 more N at 3.86 Å]", "Sr3": "5 N at 2.57 to 2.91 Å", "Ge": "4 N (1 at 1.90, 2 at 1.91 and 1 at 1.99 Å) [GeN₄ tetrahedron, angles 102 to 118°]", "N1, N3 and N4": "1 Ge at 1.90 to 1.99 Å and 5 Sr at 2.52 to 2.79 Å", "N2": "1 Ge at 1.91 Å and 6 Sr (5 at 2.53 to 2.99 and 1 at 3.40 Å)"}, "lowest_mixture_of_other_formulas": [{"formula": "Sr7GeN6", "space_group": "Pbcn", "share_of_atoms": 0.518, "formation_energy_eV_per_atom": -0.763, "structure_is_from": "the Materials Project"}, {"formula": "Sr5Ge2N6", "space_group": "C2/c", "share_of_atoms": 0.481, "formation_energy_eV_per_atom": -0.806, "structure_is_from": "the Materials Project"}], "energy_above_that_mixture_meV_per_atom": -6}, "notes_on_the_results": {"notes": ["Through its 5 to 6 N, each Sr shares faces with 0 to 2 Sr, edges with 3 to 6 Sr and 1 to 2 Ge, and corners with 9 to 12 Sr (Sr–N–Sr 87 to 177°) and 1 to 3 Ge. Through its 4 N, Ge shares edges with 7 Sr, and corners with 7 Sr.", "Learned potentials relaxed some other structures of this formula and put them higher, and DFT didn't calculate them, so one may still be lower. The nearest are in space groups C2/c and Pnna, and are estimated to lie about 25 and 110 meV per atom higher.", "The relaxed crystal is itself among the listed phases, one from OQMD.", "No moments survive from a start with parallel spins.", "The band gap is indirect, from the zone-boundary point k = (0.5, 0, 0) to Γ. The least direct gap lies at Γ. Here k is in the reciprocal axes of the conventional cell."]}, "run_times": {"relaxation_and_ground_state": ["The learned potential PET-MAD, first guess at the structure, which DFT may not use (36 atoms): 16 s on 4 vCPUs (AMD EPYC).", "r²SCAN single point, 2 runs (36 atoms): 16 s (18 k-points, spin-polarised) and 18 s (72 k-points) on 16 vCPUs (AMD EPYC).", "r²SCAN relaxation (36 atoms, 18 k-points, 5 steps): 20 s on 16 vCPUs (AMD EPYC).", "r²SCAN single point with band energies, 2 runs (36 atoms, 18 k-points): 12 s (bands at 10 k-points) and 31 s (bands at 54 k-points) on 16 vCPUs (AMD EPYC).", "Together these used 27 vCPU-minutes."]}}